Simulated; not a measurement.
{"formula": "MgGa4O7", "space_group": "C2/c", "property": "point defect", "of": {"defect": "interstitial H"}, "method": {"name": "HSE06 supercell at one k-point, with the atoms held where r²SCAN left them after a search in PBEsol, and corrected for its size", "program": "VASP 6.6.1, with our DFT code for the band gap and the permittivities, and pydefect 0.10.1 for the correction", "known_error": "Hydrogen's levels were 0.09 eV from measured ones on average in eight semiconductors, though in wide gaps it came out deep where a shallow state is also seen."}, "notes": ["Charges from +1 to −1 were calculated, in a supercell of 96 atoms whose images lie 10.4 Å apart. There, at one mean-value k-point, away from Γ, VASP relaxed eleven defect structures with PBEsol, and then, with r²SCAN, the best at each charge that the defect held. A relaxation stops, often at its first step in the second functional, once it is predicted to gain under 4 meV more in the first or 8 meV in the second, and that gain is counted. One that runs out of steps may have up to 50 meV left. The size correction (after Kumagai and Oba) uses a static permittivity of 6 to 26 by axis.", "Only its likeliest places were calculated, so a lower one may have been missed. Only the nearest neighbours are listed, so longer bonds may be left out.", "The remaining notes are on the crystal's structure and ground state.", "The gap in r²SCAN is typically 20 to 30% too narrow, by our tests."], "caution": "Some of these results are doubtful; see the notes after them.", "values": {"host_band_gap_eV": 4.5, "stable_charges": [1, -1], "transition_levels": [{"charges": "+1/-1", "above_valence_band_eV": 4.36, "below_conduction_band_eV": 0.14}]}, "structure": {"cell": {"a": 12.581, "b": 8.856, "c": 5.471, "beta": 104.97}, "sites": [["Mg", "4e", 0, 0.2194, 0.25], ["Ga", "8f", 0.1212, 0.4359, 0.7133], ["Ga", "8f", 0.1465, 0.0836, 0.8319], ["O", "4e", 0, 0.4541, 0.25], ["O", "8f", 0.1014, 0.2414, 0.6141], ["O", "8f", 0.1053, 0.0849, 0.1302], ["O", "8f", 0.1994, 0.4364, 0.0553]], "relaxed_in": "r²SCAN", "starting_structure": "a guess, made by putting other elements into another crystal's structure, and relaxing or resizing it with learned potentials"}, "ground_state": {"method": "r²SCAN", "program": "our DFT code", "energy_above_hull_meV_per_atom": 41, "magnetic_order": "none"}, "notes_on_the_results": {"notes": ["VASP then ran HSE06 on three of the defect's structures and on the perfect cell, with the atoms held. Those are the states that were stable in r²SCAN or might become so, and the hybrid hasn't tested any other charge. The valence-band top is the perfect cell's highest level, moved by r²SCAN's step from its k-point to the true top, and the gap of 4.5 eV is HSE06's by our DFT code.", "As the Fermi level rises through the gap, the defect's charge goes from +1 to −1. (+1/−1) lies 4.36 eV above the valence-band top and 0.14 eV below the conduction-band bottom. It takes more than one electron at once (negative U), and there the charge 0 lies 0.11 eV higher by a hydrogen-like estimate.", "Counting from the valence-band top, the study from r²SCAN's energies, in the same gap, has (+1/−1) at 4.17 eV.", "At a charge of +1, it has 1 O at 0.98 Å. At a charge of −1, it has 1 Ga at 1.58 Å.", "HSE06 often makes so wide a gap too narrow, by a few tenths of an eV or, in the widest, by over 2 eV, so levels may lie further from one edge or both than is given, and one just inside the true gap may be missed."]}, "run_times": {"this_property": ["Our DFT code, r²SCAN single point (24 atoms, 36 k-points): 10 s on 4 vCPUs (Intel Xeon).", "Our DFT code, HSE06 single point with band energies (24 atoms, 30 k-points, bands at 2 k-points): 93 s on 16 vCPUs (Intel Xeon).", "Our DFT code, r²SCAN single point with band energies (24 atoms, 64 k-points, bands at 4 k-points): 21 s on 4 vCPUs (Intel Xeon).", "Our DFT code, r²SCAN DFPT Γ-point phonons, permittivity and Born charges with their ground state (24 atoms, 36 k-points, further k-points of its own for the field's response): 65 s on 16 vCPUs (AMD EPYC).", "pydefect, finite-size charge corrections, 14 runs: 2 to 4 s each on 4 vCPUs (AMD EPYC), summing to 40 s.", "Its runs, timed or not, include those on the perfect crystal, and the semilocal search for the defect's structures."]}}